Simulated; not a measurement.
{"film": "Mo", "face": "Mo(111)", "precursor": "MoCp(CO)2(NO)", "co_reactants": ["HCOOH"], "abbreviations": {"CpH": "cyclopentadiene, C5H6", "Cp": "cyclopentadienyl, C5H5"}, "about": "A calculated cycle of thermal atomic layer deposition (ALD), in growth on one face of the film itself, so it says nothing of nucleation on another material. Its values are calculated, and use a measurement only where they say so. The precursor and the process may never have been tried, and volatility wasn't calculated. * marks an adsorbed species, (g) a gas and (s) a solid. Formulas show which atoms are joined, and no multiple bonds.", "caveat": "In rev-vdW-DF2's tests of this slab with Cl, CO and an adatom, a finer k-mesh than the energies' moved an energy of adsorption by up to 0.03 eV (1.5%), a wider cell (where the site was the same) by 0.010 eV (0.6%), and more held layers by 0.06 eV (3.7%), where the percentages are of those energies' mean size.", "series": ["Thermal ALD on Mo(111) with HCOOH, in which the metal's precursor changes", "Thermal ALD on Mo(111) from MoCp(CO)2(NO), in which the co-reactant changes", "Thermal ALD from MoCp(CO)2(NO) and HCOOH, in which the film or its face changes"], "conditions": "MoCp(CO)2(NO) at 10 Pa for 2 s, then HCOOH at 100 Pa for 10 s, each followed by 5 s in vacuum.", "method": {"slab": "The slab was cut from the crystal at rev-vdW-DF2's lattice (a = 3.149 Å), and is 9.7 Å thick, with its lowest 50% of atoms held. In rev-vdW-DF2 its surface energy is 8% above that of the lowest face that was tried, (110).", "dft": "Plane-wave PAW DFT in our DFT code. Each adsorbed fragment and each step was calculated alone on a slab about 11 to 14 Å wide. Learned potentials proposed poses and paths, and rev-vdW-DF2 gave the structures and the adsorbates' harmonic vibrations. r²SCAN+rVV10, optB88-vdW and RPBE are single points on those. optB88-vdW is close kin to rev-vdW-DF2, so their agreement shows little. RPBE has no dispersion, and can leave a molecule unbound on those structures, which acts as a false barrier to its landing, so its kinetics means little for bulky precursors.", "network": "The steps were listed by rule: the loss of each ligand, the scissions of small fragments, chosen transfers of H and of ligands, and the ways to volatile products. A step outside that list may be faster. A metal complex or silane that any of our cycles doses is taken only in the pose in which it lands, even where a step makes it on the face. Some have a form that is lower by 0.2 to about 2 eV, so such a step can be far too slow. A larger ligand breaks down only by the one or two routes that a rough search with the learned potential PET-MAD found easiest, and takes H in one order. That choice matters: for one Ru precursor, adding other cycles' carbon fragments cut the growth 7 to 600 times, and the precursor's own deposition thousands of times.", "rates": "Harmonic transition-state theory, on the adsorbates' own modes less a saddle's lowest, with those under 50 cm⁻¹ raised to that, and ideal gases with their full entropy. There's no tunnelling, and equivalent paths count once. Diffusion and a molecule's landing in its adsorbed state are assumed to have no barrier. An atom joins or leaves a solid, with no barrier, as a bare adatom. On a flat face a lone one usually lies well above the solid, so the last ligand may leave more easily at a real step or island. A metal atom can also do so with one of the face's O, as at a kink, and in a further run with one halogen. Either can give etching, which may or may not be real. Where DFT's layers of a compound film's own elements, or of Al or Zn, gather into islands, atoms also pass straight between those and the solids, which can speed etching as well as growth, though a step's values are a lone adatom's. Other atoms first have to leave theirs.", "simulation": "Our own mean-field rate equations, with 15 sites a nm² and nothing fitted to measurements, ran from the clean face for up to 100 cycles. Residues can go on building up for thousands, so even a growth that isn't marked as still changing may later fall, or stop. By-products never return, one with a metal, Si or B but no C or H leaves no faster than its vapour pressure in that functional allows (where it isn't also a reactant, and the calculated solids and 100 Pa of O2 can make it up; RPBE's is often many powers of ten above the others', and can give false etching), and the face keeps its structure. In a cycle, residues stay on top and block the face, and a solid that their chemical potentials favour is only noted. The precursor was also run by itself, on the steps that all its cycles on this face share, and once more with its metal's carbides, nitrides, oxides and phosphides free to grow and one atomic layer of the film within reach. Any carbon of its own can also become graphite, with no barrier, in a third such run, and in no other. In those three its own O, and its N except on a nitride, are crowded as its other fragments are. No other solid has a surface of its own, so the model can miss the growth of an oxide that ends a real window. The cycles ended sooner only where they repeated exactly, or were very slow to integrate. Any others are marked as still changing if their deposit varied by over 5% plus 0.005 atoms a nm² in the last 30, unless they swing. A swing's mean can depend on the time steps. Bare foreign adatoms that are under 1e-20 a site name no solid, unless the face also holds islands of them, or bare carbon chains.", "crowding": "A fragment's binding weakens as in DFT's layers of it, or of one with the same two or more atoms other than H, and steeply beyond the densest, which a small cell can make too sharp for a large ligand. Any other, and NH3, is raised by the layer's spreading pressure times its van der Waals footprint, and if it's volatile by at most its binding. Any attraction in DFT's layers is left out, unless single atoms gather into islands. A gas with a calculated vapour pressure counts as volatile above 1e-4 Pa, a sharp switch that can itself start or stop the growth. Only this cycle's own layers lend their curves, so another cycle on this face may crowd the same fragment differently. A molecule that may lie on top of the layer takes almost no room, so one that evaporates slowly can pile up past a layer. A metal complex's saddle is raised as its reactants are, and any other by the mean of its two sides. There are no hydrogen bonds between unlike species, so NH3 and H2O are hindered too much. In 5678 of our rev-vdW-DF2 calculations of a fragment or a saddle in a layer of another, made after this rule was chosen, the mean rise was 0.52 eV, and 0.80 eV by this rule, whose mean error was 0.50 eV (77% of the rises' mean size). 40% of those layers were of O, CO, Cl or F, and 75% on pure metals. A full layer can jam, since a step's products need their whole size in it, which can give a false lack of growth. Growth can be very sensitive to those sizes: making one residue 7% smaller cut one cycle's a hundredfold, and giving fragments that differ only in H their own sizes, in place of one, moved some onsets by over 200 K, in several functionals alike. The model also assumes that H crowds only H, that bare metal atoms crowd only each other, that a co-reactant's own O, N, halogen, Si, B, Al or Zn species crowd only each other (but for O beside a halide or oxide precursor), and that all the rest crowd each other. In DFT's layers those groups do crowd each other. The assumption stands in for a real layer's defects and for reactions on top of it, so the groups' amounts can add up to more than a real face holds. One further run has a single group. Where a layer was calculated in two cells, and its lone fragment binds more strongly in the wider one than in the narrower, that gain is left out, as is any smaller repulsion."}, "checks_against_measurements": ["This model missed our pass mark against published processes (70% of each outcome right, and temperatures within 50 K, better than guessing their median and 75% in order). So did an earlier version, whose cases guided its changes. It ran at its own doses, on flat faces, and is fitted to no case, but wasn't built blind to any. Growth counted, self-limited or not, at any temperature that the paper tried, unless one foreign solid stayed favoured. The figures are rev-vdW-DF2's. Its new cases are too few for a pass. Of 6 processes that grew the metal, it grew it in 3, but all of those are just old cases with one more dose. In 6 that grew an oxide or a nitride, it grew no metal, but nothing else either. For 7 precursors, its temperatures of decomposition were a mean 219 K from the published ones (42% of the absolute temperature; +162 K with its sign), or 120 K (23%; +40 K) if their carbon can become graphite, against 85 K for guessing their median. Many of the published ones are only upper bounds, and one is disputed. On the old cases, which are no test of the changes, it grew the metal in 19 of the 24 that did (RPBE in 4, and rev-vdW-DF2 in 2 if every adsorbate crowds every other), and wrongly in 3 of the 11 that didn't. It was off by 78 K (16%; +58 K) in 18 lowest reported temperatures of growth, against 47 K for guessing, and by 267 K (50%; +255 K) in 8 of decomposition, or 126 K (24%; +37 K) with graphite, against 86 K. Temperatures outside 50 to 650 °C count as those ends, and without graphite 9 of the 15 precursors didn't decompose below 650 °C. Most of the processes that grew the metal burn the ligands of Ru, Rh or Ir, and none confirms the model's growth from a chloride, or of a silicide or an aluminide.", "The model also missed our pass mark on published processes for Co, Cu, Ni, Pt, W and four nitrides, with no silicide or aluminide among them. They were listed beforehand, but the model was then changed after runs on closely related cycles, and a few weren't calculated. In rev-vdW-DF2 it grew the metal in 13 of 15 that did (7 if every adsorbate crowds every other, and 4 in RPBE), though two of those were only a Cu precursor's own decomposition. The count stayed at 13 until more of nitrogen's steps were added, which made it 14, but that came after these results had been seen, so the gain is no test. It grew the metal in just 2 of 12 more that had been set aside as poorer tests. It grew a conducting nitride in 2 of 10 that did, and only from 450 °C. Of 28 that gave an oxide, another nitride or nothing, it wrongly grew the conductor in 11 (4 with that crowding), and nothing in 14. With O₂ or O₃ as the only co-reactant, all 12 processes of Co, Cu, Ni and W really gave oxides, but it gave the metal in 7. It was off by a mean 122 K (23% of the absolute temperature; +89 K with its sign) in 11 lowest reported temperatures of growth, most of all on the nitrides, against 79 K for guessing their median. In 11 temperatures of decomposition, many only bounds and none on Cu or Ni, it was off by 264 K (51%; +264 K), or 135 K (26%; +84 K) with graphite, against 66 K. Those figures count as 650 °C the 2 that didn't grow below that, and the 7 that didn't decompose (1 with graphite).", "Against the tabulated enthalpies of 26 whole reactions of 12 precursors (halides, carbonyls and RuO₄), for each molecule of precursor, the mean absolute error was 1.57 eV (47% of the mean size) in rev-vdW-DF2, 1.59 (47%) in r²SCAN+rVV10, 1.94 (57%) in optB88-vdW and 1.76 (52%) in RPBE. Every one was too far uphill in every method, so the methods' spread doesn't show this error. VASP repeated three of them in all but RPBE, and was a further 0.05 to 0.36 eV uphill (2% to 13% of the error). In rev-vdW-DF2, 93 differences between them of over 0.3 eV (5.1 on average) were 15% off, and 95% had the right sign. So rev-vdW-DF2 missed our pass mark (0.5 eV and 15%). For 3 that burn two precursors' ligands, the mean absolute error was 5.53 eV (8.9% of the mean size) in rev-vdW-DF2, 4.46 (7.1%) in r²SCAN+rVV10, 5.67 (9.1%) in optB88-vdW and 4.88 (7.8%) in RPBE. So rev-vdW-DF2 missed our pass mark (the same).", "Against 15 barriers of small molecules on Ru, Rh, Ir and NiAl, derived from measurements (three are those of functionals that match molecular beams, one of them RPBE), the mean absolute error was 0.41 eV (46% of the mean size) in rev-vdW-DF2, 0.50 (55%) in r²SCAN+rVV10, 0.35 (39%) in optB88-vdW and 0.16 (18%) in RPBE. On average rev-vdW-DF2 put the 7 from the gas 0.56 eV (77%) too low, the 5 splittings on the surface 0.29 eV (31%) too low and the 3 recombinations 0.28 eV (22%) too high. In rev-vdW-DF2, 29 differences between them of over 0.2 eV (0.87 on average) were 58% off, and 86% had the right sign. So rev-vdW-DF2 missed our pass mark (0.2 eV and 25%, with differences under 50% off and 85% right in sign). RPBE met it. Trends between faces are barely tested. No measured case had a halogen, a precursor or a large ligand, or was on Mo or a silicide.", "Against 9 binding energies of H, O and small molecules on Ru, Rh and Ir, derived from measurements, the mean absolute error was 0.33 eV (29% of the mean size) in rev-vdW-DF2, 0.49 (43%) in r²SCAN+rVV10, 0.33 (29%) in optB88-vdW and 0.29 (25%) in RPBE. In rev-vdW-DF2, all of them were too strong. RPBE's error is mostly that of NH₃ and two alkanes, which it binds too weakly or not at all. In rev-vdW-DF2, 7 differences between them of over 0.2 eV (0.61 on average) were 25% off, and 100% had the right sign. So rev-vdW-DF2 missed our pass mark (0.2 eV and 25%, with differences under 50% off and 85% right in sign). Trends between faces are barely tested. No measured case had a halogen, a precursor or a large ligand, or was on Mo or a compound."], "this_network": {"fragments": 78, "steps": {"with a saddle": 113, "with no saddle on their lowest proposed path": 1, "with an estimated top": 5, "dropped, since a fragment of theirs falls apart by itself": 1}, "layers": 19}, "how_steps_are_given": "Each functional's list is the reaction energy and the barrier (electronic, in eV), and log10 of the rate constant per second at 200, 300 and 400 °C. All are for the bare face, and count from reactants that lie apart, so crowding changes them. A rate is the constant times each reactant's coverage, and a landing's is for one site at its dose's pressure. The bonds and the prefactor are rev-vdW-DF2's, and the prefactor goes with the electronic barrier at 300 °C. The lists of fastest steps rank only scissions, chosen transfers and desorption, and not additions or most other reverse steps, which may be faster.", "cycle": {"simulation": "rev-vdW-DF2's at 300 °C", "outcome": "self-limited growth, with solid MoC favoured", "its last cycle's balance for each Mo atom, to two figures, without traces but with side reactions, which an endless supply of gas can make huge": "MoCp(CO)2(NO)(g) + 6.8e+06 HCOOH(g) → Mo(s) + 6.8e+06 CO2(g) + 0.085 HCN(g) + 19000 CO(g) + 6.8e+06 H2(g) + 0.34 N2(g) + 0.24 NH3(g) + 19000 H2O(g)", "route": "One closed route along that cycle's net flows, for one unit of Mo. Others run beside it, so its net reaction needn't be the balance.", "net": {"reaction": "MoCp(CO)2(NO)(g) + 4 HCOOH(g) → Mo(s) + 11 CO(g) + 13/2 H2(g) + 1/2 N2(g)", "electronic energy, and free energy at 200, 300 and 400 °C with each gas at 1 bar, in eV": {"rev-vdW-DF2": [11.47, 0.87, -0.94, -2.76], "r²SCAN+rVV10": [12.32, 1.73, -0.09, -1.91], "optB88-vdW": [10.68, 0.09, -1.73, -3.55], "RPBE": [9.67, -0.92, -2.74, -4.56]}, "agreement": "The functionals agree on the sign at 300 °C, where they differ by up to 2.65 eV, or 193% of its mean size.", "by_other_methods": {"about": "Enthalpy at 298 K, partly from measurement. The gases and the solid's free atoms are in each method, in Gaussians, with rev-vdW-DF2's vibrations. The atoms condense by their elements' measured enthalpies of sublimation (CRC Handbook, 2000), and a compound forms from its elements in rev-vdW-DF2. It has no spin–orbit coupling, whose lowering of a heavy atom would put deposition further downhill. No rate or simulation uses it. Against the tabulated enthalpies of 12 reductions of gaseous halides and oxides by H₂, the mean absolute error was 0.46 eV (20% of the mean size) in ωB97M-V, 0.55 (23%) in ωB97M(2) and 0.35 (15%) in CCSD(T). So ωB97M-V missed our pass mark (0.5 eV and 15%). On the 26 reactions by which the slabs' methods were checked, the mean absolute error was 0.72 eV (21% of the mean size) in ωB97M-V, 0.85 (25%) in ωB97M(2) and 0.32 (9.4%) in CCSD(T). On the 3 that burn ligands, the mean absolute error was 1.68 eV (2.7% of the mean size) in ωB97M-V, 1.68 (2.7%) in ωB97M(2) and 0.32 (2.1%) in CCSD(T) (on the 1 that gave a value). No scored case had Rh or Ir.", "enthalpy_at_25_°C_eV": {"CCSD(T)": 5.04, "ωB97M-V": 5.03, "ωB97M(2)": 5.82}}}, "doses": [{"dose": "MoCp(CO)2(NO)", "sum": "MoCp(CO)2(NO)(g) → Mo(s) + 3 CO(g) + 5/2 H2(g) + 1/2 N2(g) + 2 C2*", "steps": [{"step": "MoCp(CO)2(NO)(g) → MoCp(CO)2(NO)*", "rev-vdW-DF2": [-5.49, 0.0, 3.7, 3.7, 3.6], "r²SCAN+rVV10": [-6.23, 0.0, 3.7, 3.7, 3.6], "optB88-vdW": [-5.32, 0.0, 3.7, 3.7, 3.6], "RPBE": [-2.65, 0.0, 3.7, 3.7, 3.6]}, {"step": "MoCp(CO)2(NO)* → MoCp(CO)(NO)* + CO*", "rev-vdW-DF2": [-0.3, 0.13, 11.9, 12.2, 12.3], "r²SCAN+rVV10": [-0.21, 0.14, 11.8, 12.0, 12.2], "optB88-vdW": [-0.26, 0.12, 12.0, 12.3, 12.4], "RPBE": [-0.59, 0.08, 12.5, 12.6, 12.7], "bonds_at_the_saddle": "Mo–C 2.63 Å", "log10_prefactor": 13.3}, {"step": "MoCp(CO)(NO)* → MoCp(NO)* + CO*", "note": "In DFT further bonds parted beyond its top.", "rev-vdW-DF2": [0.17, 0.17, 12.2, 12.2, 12.3], "r²SCAN+rVV10": [0.11, 0.11, 12.9, 12.8, 12.7], "optB88-vdW": [0.23, 0.26, 10.8, 11.1, 11.3], "RPBE": [0.29, 0.55, 7.7, 8.5, 9.1], "bonds_at_the_saddle": "Mo–C 2.60 Å", "log10_prefactor": 13.7}, {"step": "MoCp(NO)* → Mo(Cp)* + NO*", "note": "Its top isn't a converged saddle, but is held where a learned potential's was.", "rev-vdW-DF2": [-0.72, 0.23, 10.3, 10.6, 10.8], "r²SCAN+rVV10": [-0.69, 0.35, 9.0, 9.6, 9.9], "optB88-vdW": [-0.7, 0.33, 9.3, 9.8, 10.1], "RPBE": [-0.93, 0.37, 8.9, 9.4, 9.8], "log10_prefactor": 12.6}, {"step": "Mo(Cp)* → Mo(cyclo[CCHCHCHCH])* + H*", "rev-vdW-DF2": [0.25, 1.21, 1.3, 3.3, 4.7], "r²SCAN+rVV10": [0.19, 1.29, 0.4, 2.6, 4.1], "optB88-vdW": [0.32, 1.26, 0.8, 2.8, 4.3], "RPBE": [0.67, 1.32, 0.1, 2.3, 3.9], "bonds_at_the_saddle": "C–H 1.67 Å", "log10_prefactor": 14.0}, {"step": "Mo(cyclo[CCHCHCHCH])* → Mo* + cyclo[CCHCHCHCH]*", "rev-vdW-DF2": [0.21, 0.76, 4.9, 6.3, 7.2], "r²SCAN+rVV10": [0.27, 0.83, 4.1, 5.6, 6.7], "optB88-vdW": [0.18, 0.75, 5.0, 6.3, 7.3], "RPBE": [0.13, 0.78, 4.6, 6.0, 7.0], "bonds_at_the_saddle": "Mo–C 2.76 Å", "log10_prefactor": 12.9}, {"step": "cyclo[CCHCHCHCH]* → cyclo[CCCHCHCH]* + H*", "rev-vdW-DF2": [-0.74, 0.36, 10.8, 11.1, 11.4], "r²SCAN+rVV10": [-0.84, 0.35, 10.9, 11.2, 11.5], "optB88-vdW": [-0.61, 0.53, 8.9, 9.6, 10.1], "RPBE": [-0.52, 0.62, 8.0, 8.9, 9.5], "bonds_at_the_saddle": "C–H 1.45 Å", "log10_prefactor": 14.3}, {"step": "cyclo[CCCHCHCH]* → CHCHCHCC*", "rev-vdW-DF2": [-0.28, 0.9, 4.4, 6.0, 7.1], "r²SCAN+rVV10": [-0.32, 0.9, 4.4, 6.0, 7.1], "optB88-vdW": [-0.26, 0.94, 3.9, 5.6, 6.8], "RPBE": [-0.19, 0.99, 3.4, 5.2, 6.4], "bonds_at_the_saddle": "C–C 1.89 Å", "log10_prefactor": 13.9}, {"step": "CHCHCHCC* → CCHCHCC* + H*", "rev-vdW-DF2": [-0.03, 0.69, 7.7, 8.7, 9.4], "r²SCAN+rVV10": [-0.03, 0.73, 7.2, 8.3, 9.1], "optB88-vdW": [0.03, 0.77, 6.8, 8.0, 8.8], "RPBE": [0.04, 0.73, 7.3, 8.3, 9.1], "bonds_at_the_saddle": "C–H 1.63 Å", "log10_prefactor": 14.8}, {"step": "CCHCHCC* → CHCC* + CHC*", "rev-vdW-DF2": [-0.33, 1.19, 2.0, 4.1, 5.5], "r²SCAN+rVV10": [-0.54, 1.13, 2.6, 4.6, 6.0], "optB88-vdW": [-0.25, 1.29, 0.9, 3.1, 4.7], "RPBE": [-0.26, 1.32, 0.6, 2.9, 4.5], "bonds_at_the_saddle": "C–C 1.85 Å", "log10_prefactor": 14.5}, {"step": "CHCC* → CCC* + H*", "rev-vdW-DF2": [0.58, 1.24, 0.6, 2.7, 4.2], "r²SCAN+rVV10": [0.55, 1.25, 0.6, 2.7, 4.2], "optB88-vdW": [0.56, 1.3, -0.1, 2.2, 3.7], "RPBE": [0.61, 1.38, -0.8, 1.5, 3.2], "bonds_at_the_saddle": "C–H 1.56 Å", "log10_prefactor": 13.6}, {"step": "CCC* → C2* + C*", "rev-vdW-DF2": [-1.1, 0.71, 5.5, 6.8, 7.7], "r²SCAN+rVV10": [-1.14, 0.76, 5.0, 6.4, 7.4], "optB88-vdW": [-1.02, 0.68, 5.9, 7.1, 8.0], "RPBE": [-1.04, 0.64, 6.3, 7.4, 8.2], "bonds_at_the_saddle": "C–C 1.97 Å", "log10_prefactor": 13.1}, {"step": "CHC* → C2* + H*", "rev-vdW-DF2": [-0.3, 0.45, 9.4, 10.1, 10.6], "r²SCAN+rVV10": [-0.37, 0.44, 9.4, 10.1, 10.6], "optB88-vdW": [-0.32, 0.48, 9.1, 9.8, 10.3], "RPBE": [-0.32, 0.45, 9.3, 10.0, 10.5], "bonds_at_the_saddle": "C–H 1.50 Å", "log10_prefactor": 14.0}, {"step": "NO* → N* + O*", "rev-vdW-DF2": [-2.73, 0.11, 12.0, 12.2, 12.3], "r²SCAN+rVV10": [-2.89, 0.16, 11.5, 11.7, 11.9], "optB88-vdW": [-2.76, 0.09, 12.2, 12.4, 12.5], "RPBE": [-2.48, 0.09, 12.1, 12.3, 12.4], "bonds_at_the_saddle": "N–O 1.64 Å", "log10_prefactor": 13.1}, {"step": "C* + O* → CO*", "rev-vdW-DF2": [0.9, 1.55, -2.9, -0.1, 1.9], "r²SCAN+rVV10": [0.99, 1.65, -4.0, -1.0, 1.2], "optB88-vdW": [0.9, 1.55, -3.0, -0.1, 1.9], "RPBE": [0.62, 1.44, -1.8, 0.8, 2.7], "bonds_at_the_saddle": "C–O 1.76 Å", "log10_prefactor": 13.5}, {"step": "CO* → CO(g)", "times": "3", "rev-vdW-DF2": [2.03, 2.03, -5.0, -1.3, 1.3], "r²SCAN+rVV10": [2.18, 2.18, -6.6, -2.6, 0.1], "optB88-vdW": [1.92, 1.92, -3.8, -0.3, 2.1], "RPBE": [1.42, 1.42, 1.5, 4.0, 5.8], "log10_prefactor": 16.6}, {"step": "2 H* → H2*", "times": "5/2", "rev-vdW-DF2": [0.9, 1.0, 2.9, 4.7, 6.0], "r²SCAN+rVV10": [1.05, 1.12, 1.6, 3.7, 5.1], "optB88-vdW": [0.91, 1.03, 2.6, 4.5, 5.8], "RPBE": [0.9, 1.0, 2.9, 4.7, 6.0], "bonds_at_the_saddle": "H–H 1.21 Å", "log10_prefactor": 13.5}, {"step": "H2* → H2(g)", "times": "5/2", "rev-vdW-DF2": [0.22, 0.22, 12.4, 12.7, 12.9], "r²SCAN+rVV10": [0.3, 0.3, 11.6, 12.0, 12.3], "optB88-vdW": [0.19, 0.19, 12.8, 13.0, 13.1], "RPBE": [0.03, 0.03, 13.0, 13.1, 13.1], "log10_prefactor": 14.7}, {"step": "2 N* → N2*", "times": "1/2", "rev-vdW-DF2": [1.75, 1.91, -6.9, -3.4, -0.9], "r²SCAN+rVV10": [1.78, 1.98, -7.8, -4.1, -1.5], "optB88-vdW": [1.78, 1.94, -7.2, -3.7, -1.1], "RPBE": [1.71, 1.89, -6.8, -3.3, -0.8], "bonds_at_the_saddle": "N–N 1.68 Å", "log10_prefactor": 13.3}, {"step": "N2* → N2(g)", "times": "1/2", "rev-vdW-DF2": [1.41, 1.41, 1.6, 4.1, 5.9], "r²SCAN+rVV10": [1.54, 1.54, 0.1, 2.9, 4.9], "optB88-vdW": [1.26, 1.26, 3.2, 5.4, 7.0], "RPBE": [0.43, 0.43, 12.0, 12.7, 13.1], "log10_prefactor": 16.5}, {"step": "Mo* → Mo(s)", "reaction_energy_eV": {"rev-vdW-DF2": -0.21, "r²SCAN+rVV10": -0.24, "optB88-vdW": -0.19, "RPBE": -0.17}}]}, {"dose": "HCOOH", "sum": "4 HCOOH(g) + 2 C2* → 8 CO(g) + 4 H2(g)", "steps": [{"step": "HCOOH(g) → HCOOH*", "times": "4", "rev-vdW-DF2": [-1.72, 0.0, 5.1, 5.0, 5.0], "r²SCAN+rVV10": [-1.97, 0.0, 5.1, 5.0, 5.0], "optB88-vdW": [-1.77, 0.0, 5.1, 5.0, 5.0], "RPBE": [-0.9, 0.0, 5.1, 5.0, 5.0]}, {"step": "HCOOH* → HCO* + OH*", "times": "4", "rev-vdW-DF2": [-0.77, 0.11, 12.4, 12.5, 12.6], "r²SCAN+rVV10": [-0.86, 0.14, 12.1, 12.3, 12.4], "optB88-vdW": [-0.74, 0.08, 12.7, 12.8, 12.9], "RPBE": [-0.73, 0.08, 12.7, 12.8, 12.9], "bonds_at_the_saddle": "C–O 1.86 Å", "log10_prefactor": 13.5}, {"step": "HCO* → CO* + H*", "times": "4", "rev-vdW-DF2": [-0.59, 0.1, 12.9, 12.9, 13.0], "r²SCAN+rVV10": [-0.62, 0.1, 12.9, 12.9, 13.0], "optB88-vdW": [-0.56, 0.15, 12.4, 12.5, 12.6], "RPBE": [-0.56, 0.12, 12.7, 12.8, 12.8], "bonds_at_the_saddle": "C–H 1.41 Å", "log10_prefactor": 13.8}, {"step": "OH* → H* + O*", "times": "4", "rev-vdW-DF2": [-0.62, 0.87, 5.6, 7.0, 7.9], "r²SCAN+rVV10": [-0.64, 0.98, 4.5, 6.0, 7.1], "optB88-vdW": [-0.6, 0.94, 4.9, 6.4, 7.4], "RPBE": [-0.4, 1.01, 4.2, 5.7, 6.9], "bonds_at_the_saddle": "O–H 1.35 Å", "log10_prefactor": 14.6}, {"step": "C2* + O* → CCO*", "times": "2", "rev-vdW-DF2": [1.1, 1.76, -5.7, -2.5, -0.2], "r²SCAN+rVV10": [1.18, 1.82, -6.4, -3.0, -0.7], "optB88-vdW": [1.12, 1.76, -5.7, -2.5, -0.2], "RPBE": [0.87, 1.62, -4.3, -1.2, 0.9], "bonds_at_the_saddle": "C–O 1.70 Å", "log10_prefactor": 13.0}, {"step": "CCO* → CO* + C*", "times": "2", "rev-vdW-DF2": [0.58, 0.72, 5.8, 7.1, 8.0], "r²SCAN+rVV10": [0.63, 0.75, 5.5, 6.9, 7.8], "optB88-vdW": [0.54, 0.69, 6.2, 7.4, 8.3], "RPBE": [0.52, 0.65, 6.6, 7.7, 8.6], "bonds_at_the_saddle": "C–C 2.15 Å", "log10_prefactor": 13.5}, {"step": "C* + O* → CO*", "times": "2", "values": "as above"}, {"step": "CO* → CO(g)", "times": "8", "values": "as above"}, {"step": "2 H* → H2*", "times": "4", "values": "as above"}, {"step": "H2* → H2(g)", "times": "4", "values": "as above"}]}]}, "competing_reactions": {"fastest_steps_of_each_reactant_and_ligand": {"MoCp(CO)2(NO)*": [{"step": "MoCp(CO)2(NO)* → MoCp(CO)2* + NO*", "rev-vdW-DF2": [-0.22, 0.07, 12.1, 12.3, 12.3], "r²SCAN+rVV10": [-0.18, 0.16, 11.2, 11.5, 11.7], "optB88-vdW": [-0.05, 0.06, 12.3, 12.4, 12.4], "RPBE": [-0.01, 0.0, 13.0, 13.0, 13.0], "bonds_at_the_saddle": "Mo–N 2.66 Å", "log10_prefactor": 12.9}, {"step": "MoCp(CO)2(NO)* → MoCp(CO)(NO)* + CO*", "values": "as above"}, {"step": "MoCp(CO)2(NO)* → Mo(CO)2(NO)* + (Cp)*", "rev-vdW-DF2": [-0.18, 0.75, 6.4, 7.7, 8.6], "r²SCAN+rVV10": [-0.22, 0.84, 5.5, 6.9, 8.0], "optB88-vdW": [-0.19, 0.71, 6.8, 8.0, 8.9], "RPBE": [-0.38, 0.65, 7.5, 8.6, 9.4], "bonds_at_the_saddle": "Mo–C 3.21 Å", "log10_prefactor": 14.3}, {"step": "MoCp(CO)2(NO)* → MoCp(CO)2(NO)(g)", "rev-vdW-DF2": [5.49, 5.49, -38.6, -28.3, -21.1], "r²SCAN+rVV10": [6.23, 6.23, -46.5, -34.8, -26.7], "optB88-vdW": [5.32, 5.32, -36.8, -26.8, -19.8], "RPBE": [2.65, 2.65, -8.4, -3.4, 0.1], "log10_prefactor": 19.9}], "HCOOH*": [{"step": "HCOOH* → HCO* + OH*", "values": "as above"}, {"step": "HCOOH* → COOH* + H*", "rev-vdW-DF2": [-0.33, 0.38, 9.8, 10.3, 10.7], "r²SCAN+rVV10": [-0.42, 0.37, 9.9, 10.4, 10.7], "optB88-vdW": [-0.3, 0.45, 9.0, 9.7, 10.2], "RPBE": [-0.36, 0.4, 9.5, 10.1, 10.5], "bonds_at_the_saddle": "C–H 1.31 Å", "log10_prefactor": 13.6}, {"step": "HCOOH* → HCOO* + H*", "rev-vdW-DF2": [-1.06, 0.5, 9.0, 9.6, 10.1], "r²SCAN+rVV10": [-1.19, 0.52, 8.8, 9.5, 9.9], "optB88-vdW": [-1.1, 0.6, 7.9, 8.8, 9.4], "RPBE": [-1.08, 0.61, 7.8, 8.7, 9.3], "bonds_at_the_saddle": "O–H 1.30 Å", "log10_prefactor": 14.0}, {"step": "HCOOH* → HCOOH(g)", "rev-vdW-DF2": [1.72, 1.72, -1.0, 2.1, 4.3], "r²SCAN+rVV10": [1.97, 1.97, -3.7, -0.1, 2.4], "optB88-vdW": [1.77, 1.77, -1.5, 1.7, 3.9], "RPBE": [0.9, 0.9, 7.7, 9.3, 10.4], "log10_prefactor": 17.3}], "(Cp)*": [{"step": "(Cp)* → cyclo[CCHCHCHCH]* + H*", "rev-vdW-DF2": [-0.03, 0.94, 4.0, 5.5, 6.6], "r²SCAN+rVV10": [-0.14, 0.99, 3.5, 5.1, 6.2], "optB88-vdW": [0.03, 1.03, 3.1, 4.8, 5.9], "RPBE": [0.1, 1.05, 2.9, 4.6, 5.8], "bonds_at_the_saddle": "C–H 1.58 Å", "log10_prefactor": 13.8}], "CO*": [{"step": "CO* → C* + O*", "rev-vdW-DF2": [-0.9, 0.64, 6.4, 7.5, 8.3], "r²SCAN+rVV10": [-0.99, 0.66, 6.3, 7.4, 8.2], "optB88-vdW": [-0.9, 0.64, 6.4, 7.5, 8.3], "RPBE": [-0.62, 0.81, 4.6, 6.0, 7.0], "bonds_at_the_saddle": "C–O 1.76 Å", "log10_prefactor": 13.2}, {"step": "CO* → CO(g)", "values": "as above"}], "NO*": [{"step": "NO* → N* + O*", "values": "as above"}, {"step": "NO* → NO(g)", "rev-vdW-DF2": [3.55, 3.55, -20.4, -13.9, -9.4], "r²SCAN+rVV10": [3.61, 3.61, -21.1, -14.5, -9.9], "optB88-vdW": [3.48, 3.48, -19.7, -13.3, -8.9], "RPBE": [2.7, 2.7, -11.4, -6.4, -3.0], "log10_prefactor": 17.3}]}, "the_precursor_alone": {"about": "One dose and purge of the precursor on the clean face at 400 °C, in rev-vdW-DF2's simulation.", "gases_given_off_less_taken_up_per_nm2": {"CO(g)": 5.7, "H2(g)": 5.6, "MoCp(CO)2(NO)(g)": -2.4, "N2(g)": 0.95, "HCN(g)": 0.46, "CpH(g)": 0.023}, "left_on_each_nm2": {"C2*": 5.2, "O*": 1.4, "Mo*": 0.97}, "one_of_its_routes": "MoCp(CO)2(NO)(g) → Mo(s) + 3 CO(g) + 5/2 H2(g) + 1/2 N2(g) + 2 C2*", "steps": [{"step": "MoCp(CO)2(NO)(g) → MoCp(CO)2(NO)*", "values": "as above"}, {"step": "MoCp(CO)2(NO)* → MoCp(CO)(NO)* + CO*", "values": "as above"}, {"step": "MoCp(CO)(NO)* → MoCp(NO)* + CO*", "values": "as above"}, {"step": "MoCp(NO)* → Mo(Cp)* + NO*", "values": "as above"}, {"step": "Mo(Cp)* → Mo(cyclo[CCHCHCHCH])* + H*", "values": "as above"}, {"step": "Mo(cyclo[CCHCHCHCH])* → Mo* + cyclo[CCHCHCHCH]*", "values": "as above"}, {"step": "cyclo[CCHCHCHCH]* → cyclo[CCCHCHCH]* + H*", "values": "as above"}, {"step": "cyclo[CCCHCHCH]* → CHCHCHCC*", "values": "as above"}, {"step": "CHCHCHCC* → CCHCHCC* + H*", "values": "as above"}, {"step": "CCHCHCC* → CHCC* + CHC*", "values": "as above"}, {"step": "CHCC* → CCC* + H*", "values": "as above"}, {"step": "CCC* → C2* + C*", "values": "as above"}, {"step": "CHC* → C2* + H*", "values": "as above"}, {"step": "NO* → N* + O*", "values": "as above"}, {"step": "C* + O* → CO*", "values": "as above"}, {"step": "CO* → CO(g)", "times": "3", "values": "as above"}, {"step": "2 H* → H2*", "times": "5/2", "values": "as above"}, {"step": "H2* → H2(g)", "times": "5/2", "values": "as above"}, {"step": "2 N* → N2*", "times": "1/2", "values": "as above"}, {"step": "N2* → N2(g)", "times": "1/2", "values": "as above"}, {"step": "Mo* → Mo(s)", "values": "as above"}]}, "by_thermodynamics": {"about": "Each reactant's most favourable overall reaction by itself or with the film, whatever its rate, among the calculated solids and this network's gases, by rev-vdW-DF2's free energy at 300 °C.", "MoCp(CO)2(NO)": {"reaction": "33/2 Mo(s) + MoCp(CO)2(NO)(g) → 7 Mo2C(s) + Mo2N(s) + 3/2 MoO2(s) + 5/2 H2(g)", "electronic energy, and free energy at 200, 300 and 400 °C with each gas at 1 bar, in eV": {"rev-vdW-DF2": [-10.91, -11.78, -11.79, -11.84], "r²SCAN+rVV10": [-10.81, -11.68, -11.7, -11.74], "optB88-vdW": [-10.86, -11.73, -11.75, -11.79], "RPBE": [-6.62, -7.49, -7.5, -7.54]}, "agreement": "The functionals agree on the sign at 300 °C, where they differ by up to 4.29 eV, or 40% of its mean size."}, "HCOOH": {"reaction": "3 Mo(s) + HCOOH(g) → Mo2C(s) + MoO2(s) + H2(g)", "electronic energy, and free energy at 200, 300 and 400 °C with each gas at 1 bar, in eV": {"rev-vdW-DF2": [-2.92, -2.76, -2.68, -2.61], "r²SCAN+rVV10": [-3.05, -2.89, -2.81, -2.74], "optB88-vdW": [-3.18, -3.03, -2.95, -2.87], "RPBE": [-1.71, -1.56, -1.48, -1.4]}, "agreement": "The functionals agree on the sign at 300 °C, where they differ by up to 1.47 eV, or 59% of its mean size."}}, "decomposition_in_the_gas": {"method": "Single points in Gaussian bases in our DFT code, on PBE0-D3(BJ) structures, for the single steps that a search with the learned potential OrbMol-v2 found likeliest. Saddles have transition-state theory's rates, and bonds that break without one a ceiling, from rejoining at every collision. The rates are for 10 Pa of the vapour in 100 Pa of N2, and are forward ones alone, so less is lost where the products rejoin. Surfaces, chains and routes of several steps aren't counted, and can be far faster. Against 5 measured rates of silanes' and aluminium alkyls' eliminations at high pressure, the rates were off by a mean factor of 18.1 in ωB97M-V, 19.8 in PBE0-D3(BJ) and 86.0 in r²SCAN-D4. As free-energy barriers, in ωB97M-V, 8 differences between them of over 0.2 eV (0.68 on average) were 29% off, and 100% had the right sign. So ωB97M-V missed our pass mark (tenfold, with differences under 50% off and 85% right in sign). No transition metal's rate was checked, nor the slowing at low pressure. These rates aren't in the simulation.", "MoCp(CO)2(NO)": {"fastest_at_400_°C": "MoCp(CO)2(NO) → MoCp(CO)(NO) + CO", "log10 of a ceiling on the calculated channels' forward rate per second at 200, 300 and 400 °C": {"ωB97M-V": [-3.8, 0.0, 2.7], "PBE0-D3(BJ)": [-7.1, -2.7, 0.4], "r²SCAN-D4": [-8.1, -3.5, -0.3], "ωB97M(2)": [-5.1, -1.0, 1.8], "CCSD(T)": [-4.5, -0.5, 2.2]}}, "HCOOH": {"fastest_at_400_°C": "HCOOH → H2O + CO", "log10 of the calculated channels' forward rate per second at 200, 300 and 400 °C": {"ωB97M-V": [-18.4, -13.1, -9.4], "PBE0-D3(BJ)": [-18.0, -12.8, -9.1], "r²SCAN-D4": [-16.7, -11.7, -8.2], "ωB97M(2)": [-18.3, -13.0, -9.3], "CCSD(T)": [-18.4, -13.1, -9.3]}}}}, "simulated_growth": {"about": "Simulated every 25 °C. Growth is the metal's atoms a nm² in the last cycle, and counts from 0.15. It's unlimited, as in chemical vapour deposition, if it's over 30 or if a dose of the precursor by itself still deposits over a quarter as much after 200 to 1,900 s of it, on the shared steps, which lack any traps or routes that this cycle's add. That deposit may then still be changing, by tenfold or more. What one reactant deposits otherwise is named at about that share, and etching is a net loss of the metal. Such rates assume an endless supply of gas. Self-limited growth needn't be saturated, since the cycle may clear the residues that stop a reactant by itself. A window is where growth is self-limited, the metal's share of the deposit is within 9 at.% of the film's, the precursor doesn't go on depositing with its residues, and no foreign solid is named. One is named only if it's favoured at the end of every dose (in unlimited growth, of the precursor's), among the elements and the incomplete set of compounds, nearly all binary, that were calculated. The face also has to hold over one atom a nm² of each of its foreign elements, even if only in whole ligands, so a solid may be favoured within a window too. Of several, the one that gains most for each of its atoms is named, though another may be more stable. Where the cycles swing, and no solid passes that test in all of them, one that passes it in over half of them is named. All four functionals put every checked deposition from a halide, a carbonyl or RuO4 too far uphill, by about half of its enthalpy's mean size, so a lack of growth, or etching, may be false even where they agree.", "doubt": "As the precursor lands, a ligand already lets go of much of its hold on the metal, so its binding includes that, and its first barriers aren't those of the whole molecule. Whether a search finds such a form is partly chance, and can make similar precursors' binding differ by over 2 eV. The precursor's carbon has no sink in the model's main runs, so any that stays shuts the face, and limits the growth by assumption. A lack of deposition by the precursor alone, or a window's upper end, is therefore no sign that it's stable. In the other limit, if its carbon can also become graphite with no barrier, which may be too easy, the precursor alone first goes on depositing at 300 °C in rev-vdW-DF2. Only bare C atoms and chains become graphite, so any other fragments can jam the face, and delay that by over 100 K. At 275 °C in r²SCAN+rVV10 the cycles don't settle, but swing, and their mean is given. Such swings need the model's uniform layer, and may not be real. Near or below the simulated amounts of N* and O*, DFT's layers rebuild the face or react, so their saturation is unsure, and a real face may go on reacting.", "rev-vdW-DF2": {"outcomes": {"50 °C": "no growth of Mo, with solid MoO2 favoured", "75 to 175 °C": "no growth of Mo, with solid C favoured", "200 °C": "self-limited growth, with solid MoO2 favoured", "225 to 450 °C": "self-limited growth, with solid MoC favoured", "475 to 525 °C": "self-limited growth, with solid Mo2C favoured", "550 to 650 °C": "self-limited growth"}, "°C": [100, 150, 200, 250, 300, 350, 400], "Mo in a cycle": [0, 0.019, 0.84, 1.1, 0.55, 0.48, 0.6], "Mo from the precursor alone, with no sink for its carbon": [0, 0, 0.0085, 0.009, 0, 0, 0], "Mo from the precursor alone, if its residues can form solids, and its carbon graphite, with no barrier": [0, 0, 0.024, 0, 0.17, 1.3, 2.0], "earlier_cycles_that_did_grow_where_the_last_doesn't,_if_ten_or_more": {"175 °C": 11}, "C left in broken ligands by its first dose": [1.1, 5.2, 7.1, 7.9, 8.4, 10, 10], "at_175_°C_where_the_cycles_give_no_growth": {"left_on_each_nm2": {"O*": 23, "N*": 4.7, "CHCC*": 2.7, "CCO*": 0.59}}}, "r²SCAN+rVV10": {"outcomes": {"50 to 150 °C": "no growth of Mo, with solid MoO2 favoured", "175 °C": "no growth of Mo, with solid C favoured", "200 to 225 °C": "no growth of Mo, with solid MoO2 favoured", "250 to 475 °C": "self-limited growth, with solid MoC favoured", "500 to 525 °C": "self-limited growth, with solid Mo2C favoured", "550 to 650 °C": "self-limited growth"}, "°C": [100, 150, 200, 250, 300, 350, 400], "Mo in a cycle": [0.0057, 0, 0.039, 0.36, 0.98, 0.24, 0.41], "Mo from the precursor alone, with no sink for its carbon": [0.013, 0, 0, 0, 0, 0, 0], "Mo from the precursor alone, if its residues can form solids, and its carbon graphite, with no barrier": [0.013, 0, 0.025, 0.01, 0.014, 7.9, 46], "still_changing_in_the_last_cycle": "100 °C", "where_the_layer_swings_from_cycle_to_cycle_so_that_the_last_ones'_mean_is_given": "275 °C", "C left in broken ligands by its first dose": [0.3, 3.6, 5.0, 8.2, 7.8, 8.5, 9.7], "at_225_°C_where_the_cycles_give_no_growth": {"left_on_each_nm2": {"O*": 12, "C2*": 4.7, "CCO*": 0.69, "CO2*": 0.29}, "most_limiting_step": "C* + O* → CO*, in the dose and purge of HCOOH. Its barrier on the bare face is 1.65 eV. Made ten times faster both ways, it raises the growth a few cycles later from 0.14 to 0.68, the most of 29 tried that pile up no residue. Over the last 20 of 200 more cycles the mean growth is 0.68 with that haste, and 0.14 without."}}, "optB88-vdW": {"outcomes": {"50 to 100 °C": "no growth of Mo, with solid C favoured", "125 to 150 °C": "no growth of Mo, with solid MoO2 favoured", "175 to 200 °C": "self-limited growth, with solid MoO2 favoured", "225 to 425 °C": "self-limited growth, with solid MoC favoured", "450 to 575 °C": "self-limited growth, with solid Mo2C favoured", "600 to 650 °C": "self-limited growth"}, "°C": [100, 150, 200, 250, 300, 350, 400], "Mo in a cycle": [0, 0, 0.91, 1.6, 1.3, 1.5, 1.3], "Mo from the precursor alone, with no sink for its carbon": [0.012, 0, 0.013, 0, 0, 0, 0], "Mo from the precursor alone, if its residues can form solids, and its carbon graphite, with no barrier": [0.013, 0, 0.04, 0.35, 5.1, 37, 180], "C left in broken ligands by its first dose": [0.48, 5.0, 6.2, 7.7, 8.3, 9.1, 9.1], "at_150_°C_where_the_cycles_give_no_growth": {"left_on_each_nm2": {"O*": 23, "N*": 3.4, "CHCC*": 3.3, "MoCp(CO)(NO)*": 0.34}, "most_limiting_step": "The face is still slowly filling with C and O, of which the doses remove less than they bring."}}, "RPBE": {"outcomes": {"50 to 175 °C": "no growth of Mo, with solid C favoured", "200 to 375 °C": "self-limited growth, with solid Mo2C favoured", "400 to 650 °C": "self-limited growth"}, "°C": [100, 150, 200, 250, 300, 350, 400], "Mo in a cycle": [0.011, 0.008, 0.4, 0.54, 0.92, 2.2, 3.5], "Mo from the precursor alone, with no sink for its carbon": [0.0064, 0, 0, 0, 0, 0, 0.023], "Mo from the precursor alone, if its residues can form solids, and its carbon graphite, with no barrier": [0.0074, 0.015, 0.01, 0, 0, 0, 0.23], "C left in broken ligands by its first dose": [0.04, 2.2, 8.6, 7.8, 7.8, 8.2, 8.5], "at_175_°C_where_the_cycles_give_no_growth": {"left_on_each_nm2": {"O*": 11, "C2*": 4.2, "C*": 1.6, "N*": 0.55}, "most_limiting_step": "HCN* → HCN(g), in the dose and purge of MoCp(CO)2(NO). Its barrier on the bare face is 1.91 eV. Made ten times faster both ways, it raises the growth a few cycles later from 0.06 to 0.1, the most of 26 tried that pile up no residue. Over the last 20 of 200 more cycles the mean growth is 0.096 with that haste, and 0.06 without."}}, "rev-vdW-DF2, if every adsorbate crowds every other": {"50 to 175 °C": "no growth of Mo, with solid C favoured", "200 °C": "no growth of Mo, with solid MoO2 favoured", "225 to 275 °C": "no growth of Mo, with solid C favoured", "300 to 650 °C": "no growth of Mo, with solid MoO2 favoured"}}, "one_simulated_cycle": {"about": "Cycle 13 of rev-vdW-DF2's simulation at 300 °C, on each nm². Only the largest amounts are given.", "doses": [{"dose": "MoCp(CO)2(NO)", "gases_given_off_less_taken_up": {"CO(g)": 2.1, "H2(g)": 1.3, "CO2(g)": 0.55, "MoCp(CO)2(NO)(g)": -0.55, "N2(g)": 0.14, "HCN(g)": 0.047, "CpH(g)": 0.0096}, "left_after_its_purge": {"O*": 11, "C2*": 5.6, "Mo*": 0.52, "N*": 0.46}}, {"dose": "HCOOH", "gases_given_off_less_taken_up": {"HCOOH(g)": -3700000, "H2(g)": 3700000, "CO2(g)": 3700000, "CO(g)": 10000, "H2O(g)": 10000, "NH3(g)": 0.13, "N2(g)": 0.041}, "left_after_its_purge": {"O*": 12, "C2*": 4.7, "Mo*": 0.52, "CO2*": 0.39, "N*": 0.24, "C*": 0.2}}]}, "simulated_window_up_to_400_°C": {"rev-vdW-DF2": "none", "r²SCAN+rVV10": "none", "optB88-vdW": "none", "RPBE": "400 °C", "agreement": "The functionals disagree on whether there is one.", "rev-vdW-DF2, if every adsorbate crowds every other": "none", "what the precursor's own deposition leaves of each window if its carbon can also become graphite with no barrier": {"RPBE": "400 °C"}, "self-limited growth, without the window's other conditions": {"rev-vdW-DF2": "200 to 400 °C", "r²SCAN+rVV10": "250 to 400 °C", "optB88-vdW": "175 to 400 °C", "RPBE": "200 to 400 °C"}}}